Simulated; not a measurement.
{"formula": "CaNiPdO4", "space_group": "Imma", "property": "band gap", "method": {"name": "HSE06, without phonons or spin–orbit coupling", "program": "dft", "known_error": "In our tests on 44 magnetic insulators of 3d metals, HSE06 missed the measured gap, mostly an edge of absorption, by 0.7 eV on average, and was usually too wide."}, "notes": ["Whether the gap is direct is judged in the zone of the magnetic cell, which is twice as large as the crystal's primitive cell and folds its bands.", "The remaining notes are on the crystal's structure and ground state.", "r²SCAN+U can choose the wrong magnetic order, or give one to a crystal that really has none."], "structure": {"cell": {"a": 6.092, "b": 6.129, "c": 9.197}, "sites": [["Ca", "4e", 0, 0.25, 0.6368], ["Ni", "4c", 0.25, 0.25, 0.25], ["Pd", "4a", 0, 0, 0], ["O", "8h", 0, 0.0265, 0.2183], ["O", "8i", 0.2149, 0.25, 0.0161]], "relaxed_in": "r²SCAN+U (U = 2.4 eV on Ni)", "starting_structure": "a calculated one from the Alexandria database"}, "values": {"band_gap_eV": 1.79, "gap_type": "direct", "least_direct_gap_eV": 1.79, "sizes_of_the_largest_moments_within_atomic_spheres_μB": {"Ni": 1.71}}, "ground_state": {"method": "r²SCAN+U", "program": "dft", "energy_above_hull_meV_per_atom": 66, "band_gap_eV": 0.73, "magnetic_order": "antiferromagnetic"}, "run_times": {"this_property": ["HSE06 single point with band energies (28 atoms, 24 k-points, bands at 5 k-points, spin-polarised): 1.8 min on 16 vCPUs (AMD EPYC)."]}}